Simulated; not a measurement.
{"formula": "CaMn2O4", "space_group": "Pbcm", "property": "the elastic constants, and the bulk, shear and Young's moduli, in a hybrid", "method": {"name": "small strains in a hybrid, starting from the crystal as relaxed in r²SCANh", "program": "dft", "run_in": "r²SCANh", "as_run": ["The DFT code strained the relaxed crystal in r²SCANh. Its stresses aren't corrected for its coarse k-mesh, since we make no such correction for a magnetic insulator."], "by_quantity": ["bulk modulus: r²SCANh, Hill's mean"], "in_general": "The crystal is strained slightly along each independent direction, in the hybrid that relaxed it and its own magnetic order. Each cell's atoms are relaxed on a coarse k-mesh, and r²SCAN's change of stress on a fine one corrects for that, except in a magnetic or correlated insulator, or where a strain nearly closes r²SCAN's gap. The moduli are Hill's means at 0 K. The DFT code relaxes the crystal and each strained cell's atoms, and gives the stresses. Our own scripts combine them and fit the constants."}, "notes": ["The DFT code strained the relaxed crystal in r²SCANh. Its stresses aren't corrected for its coarse k-mesh, since we make no such correction for a magnetic insulator."], "values": {"bulk_modulus_in_GPa": 130, "shear_modulus_in_GPa": 82, "Young's_modulus_in_GPa": 203}, "structure": {"cell": {"a": 3.153, "b": 9.943, "c": 9.655}, "sites": [["Ca", "4d", 0.1798, 0.1479, 0.25], ["Mn", "8e", 0.2997, 0.6125, 0.5683], ["O", "4c", 0.0879, 0.25, 0], ["O", "4d", 0.3101, 0.8167, 0.25], ["O", "8e", 0.3031, 0.5274, 0.1075]], "relaxed_in": "r²SCANh", "starting_structure": "a measured one from the Crystallography Open Database"}, "notes_on_the_results": {"notes": ["Elastic constants in GPa (atoms relaxed under strains of about 1%, x along a and y in the plane of a and b): C₁₁ = 201, C₁₂ = 58.4, C₁₃ = 64.5, C₂₂ = 225, C₂₃ = 106, C₃₃ = 328, C₄₄ = 101, C₅₅ = 67.7, C₆₆ = 73.8.", "A polycrystal, by Hill's mean: bulk modulus 130 GPa, shear modulus 81.9 GPa, Young's modulus 203 GPa, Poisson's ratio 0.24."]}, "run_times": {"this_calculation": ["r²SCANh relaxation in a fixed cell for the elastic constants, 7 runs (56 atoms, 8 k-points, spin-polarised): from 67 s (4 steps) to 3.1 min (3 steps) on 32 vCPUs, summing to 14 min."]}}